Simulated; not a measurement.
{"pair": "S–Mo", "atomic_numbers": [16, 42], "series": ["Short-range repulsion between S and another atom", "Short-range repulsion between Mo and another atom"], "about": "The energy of two neutral atoms as they're pushed together, over that of the separate atoms in the same method. It sets how an ion scatters and slows in plasma etching, sputtering and implantation. Each value is that of the lowest electronic state found with the nuclei at rest. A real collision can be too fast to stay in that state, and can eject electrons, and in a solid the neighbours change the last few eV.", "method": "All-electron calculations in PySCF, spin-unrestricted, with scalar relativity (spin-free X2C), Gaussian nuclei, density fitting and no spin–orbit coupling. The basis is Dyall's uncontracted all-electron triple-zeta one, to which we added even-tempered diffuse functions, and d and f functions in its gaps. It has no counterpoise correction. Of the functionals, r²SCAN is the main one, and only ωB97M-V has a term for dispersion.", "search": "At each distance r²SCAN searched the spins and the numbers of filled σ, π, δ and φ orbitals, in the like double-zeta basis, with real orbitals and the symmetry C2v. It moved one electron at a time, tried the neighbouring distances' configurations and orbitals, and tried opposite spins on the two atoms. The other methods ranked up to twelve of its configurations within 2 eV of its lowest, in that basis. Its own lowest few and each of theirs were then run in the triple-zeta basis, where each method gives its lowest. They all start from r²SCAN's orbitals, so they can miss a state that it puts higher or lacks, as where Hartree–Fock would part the two spins further, or slide into another of the same symmetry. No solution's stability was tested, so one may be a saddle point, and too high. For each free atom, up to eight within 2 eV were run in every method. A d-block atom was also run from every high-spin filling of its s and d orbitals, and of their hybrids. Under about 100 eV, Hartree–Fock then made a like search of its own for the pair, and gives the lower of its two results. MP2 and CCSD(T) weren't run on that search's states.", "correlated_methods": "CCSD(T) is unrestricted MP2 in the triple-zeta basis, plus the difference between CCSD(T) and MP2 in the double-zeta one, without its highest empty orbitals. For the pair it's the lowest over the configurations that are lowest in r²SCAN, ωB97M-V or MP2. A run with an amplitude over 0.6 has broken down, and isn't counted, for the pair or for an atom. CCSD(T) also needs the same Hartree–Fock determinant in both bases. So under 100 eV it isn't given where a jump in the difference between their MP2 correlation energies suggests otherwise, as at about 0.2% of points. MP2 and CCSD(T) correlate the outer 20 of the 58 electrons, and are given only at distances where a gap still lies between those and the rest. In MP2 tests of four heavy pairs that freeze shallow shells, that raised the repulsion by up to 4% at 20 to 110 eV, and by up to 16% at a few eV.", "formulas": "ZBL, Kr–C and Molière aren't calculations of this pair. They're the general screened Coulomb formulas that simulators of sputtering and implantation use, with the last two on Firsov's screening length, as in SDTrimSP's manual (Mutzke et al., report IPP 2019-02).", "numerical_checks": "A sample of 89 pairs was searched again, about twice as widely. Atoms with open d shells are the hardest to search, and there is one such atom in 39 of those pairs, and two in 14. Of the sample's 1845 distances, the second search was over 0.05 eV lower at 5 (at worst by 0.08 eV, for Mg–La at 2.2 Å, or 4% of its energy of 2.11 eV), and the first at 4 (at worst by 0.12 eV, for Br–Zr at 2 Å, or 7.1% of its energy of -1.67 eV). At 24 test geometries of 12 pairs, a much finer grid, exact integrals on the same density, and dropping fewer nearly dependent functions each moved r²SCAN's repulsion by at most 0.004 eV, and at most 0.7%.", "lab_check": "This sort of pair hasn't been checked against measurements, which we have only for pairs of noble gases. Pairs of noble gases missed our check against 26 curves of 14 pairs, which were fitted to the scattering of fast beams between 1954 and 1974, and mostly come from one review (Leonas, Sov. Phys. Usp. 15, 266 (1973)). At the middles of those curves, from 0.4 to 78 eV, r²SCAN's closest approach is off by a mean 5.4% (the mark was 5%, the signed mean is +3.7% and the worst 13%), CCSD(T)'s by 5.4% and the ZBL formula's by 9.7%. In its changes between pairs, of a mean 0.61 Å, r²SCAN is off by 21% (the mark was a third), with the right sign in 219 of the 222 over 0.1 Å.", "doubts": ["Some of these results are doubtful; see the notes after them."], "free_atoms_in_r²SCAN": {"S": {"spin": 2, "highest_filled_level_eV": -6.39}, "Mo": {"spin": 6, "highest_filled_level_eV": -4.82}}, "energies_eV": [{"distance_Å": 0.2, "r²SCAN": 12034.3, "LDA": 12013.1, "PBE0": 12030.0, "ωB97M-V": 12034.7, "Hartree–Fock": 12046.7, "MP2": 12042.8, "CCSD(T)": 12043.5, "ZBL": 11949.1, "Kr–C": 11790.8, "Molière": 11459.1}, {"distance_Å": 0.25, "r²SCAN": 7366.3, "LDA": 7349.1, "PBE0": 7362.8, "ωB97M-V": 7366.4, "Hartree–Fock": 7375.3, "ZBL": 7363.9, "Kr–C": 7331.4, "Molière": 7284.9}, {"distance_Å": 0.3, "r²SCAN": 4835.2, "LDA": 4820.1, "PBE0": 4832.4, "ωB97M-V": 4835.3, "Hartree–Fock": 4843.7, "MP2": 4839.9, "CCSD(T)": 4840.3, "ZBL": 4803.8, "Kr–C": 4824.2, "Molière": 4946.4}, {"distance_Å": 0.35, "r²SCAN": 3366.9, "LDA": 3353.2, "PBE0": 3364.8, "ωB97M-V": 3367.6, "Hartree–Fock": 3377.0, "MP2": 3372.7, "CCSD(T)": 3373.6, "ZBL": 3268.7, "Kr–C": 3304.4, "Molière": 3515.8}, {"distance_Å": 0.4, "r²SCAN": 2398.5, "LDA": 2386.6, "PBE0": 2396.6, "ωB97M-V": 2398.4, "Hartree–Fock": 2407.9, "MP2": 2402.9, "CCSD(T)": 2403.6, "ZBL": 2298.8, "Kr–C": 2333.5, "Molière": 2581.5}, {"distance_Å": 0.45, "r²SCAN": 1708.1, "LDA": 1698.6, "PBE0": 1706.6, "ωB97M-V": 1707.8, "Hartree–Fock": 1714.5, "MP2": 1710.0, "CCSD(T)": 1710.6, "ZBL": 1660.3, "Kr–C": 1688.5, "Molière": 1940.8}, {"distance_Å": 0.5, "r²SCAN": 1246.0, "LDA": 1237.9, "PBE0": 1244.9, "ωB97M-V": 1245.7, "Hartree–Fock": 1251.6, "MP2": 1247.0, "CCSD(T)": 1247.6, "ZBL": 1225.5, "Kr–C": 1246.7, "Molière": 1484.9}, {"distance_Å": 0.6, "r²SCAN": 716.7, "LDA": 710.7, "PBE0": 716.3, "ωB97M-V": 716.8, "Hartree–Fock": 722.3, "MP2": 717.6, "CCSD(T)": 718.4, "ZBL": 703.0, "Kr–C": 713.6, "Molière": 902.1}, {"distance_Å": 0.7, "r²SCAN": 441.2, "LDA": 435.9, "PBE0": 440.8, "ωB97M-V": 441.2, "Hartree–Fock": 447.2, "MP2": 442.2, "CCSD(T)": 443.0, "ZBL": 424.9, "Kr–C": 429.9, "Molière": 566.9}, {"distance_Å": 0.8, "r²SCAN": 279.3, "LDA": 274.7, "PBE0": 278.9, "ωB97M-V": 279.1, "Hartree–Fock": 285.0, "MP2": 280.2, "CCSD(T)": 280.9, "ZBL": 266.9, "Kr–C": 269.2, "Molière": 364.5}, {"distance_Å": 0.9, "r²SCAN": 176.4, "LDA": 172.0, "PBE0": 176.0, "ωB97M-V": 176.1, "Hartree–Fock": 182.1, "MP2": 176.7, "CCSD(T)": 177.6, "ZBL": 172.7, "Kr–C": 173.7, "Molière": 238.3}, {"distance_Å": 1.0, "r²SCAN": 110.1, "LDA": 105.8, "PBE0": 109.8, "ωB97M-V": 109.8, "Hartree–Fock": 116.6, "MP2": 109.3, "CCSD(T)": 110.7, "ZBL": 114.5, "Kr–C": 114.6, "Molière": 157.8}, {"distance_Å": 1.1, "r²SCAN": 69.24, "LDA": 65.47, "PBE0": 69.0, "ωB97M-V": 68.82, "Hartree–Fock": 75.47, "MP2": 67.77, "CCSD(T)": 69.46, "ZBL": 77.49, "Kr–C": 76.98, "Molière": 105.5}, {"distance_Å": 1.2, "r²SCAN": 43.79, "LDA": 40.76, "PBE0": 43.64, "ωB97M-V": 43.53, "Hartree–Fock": 48.91, "MP2": 43.22, "CCSD(T)": 44.18, "ZBL": 53.39, "Kr–C": 52.43, "Molière": 71.19}, {"distance_Å": 1.3, "r²SCAN": 27.03, "LDA": 24.21, "PBE0": 26.84, "ωB97M-V": 26.62, "Hartree–Fock": 31.42, "MP2": 26.35, "CCSD(T)": 27.1, "ZBL": 37.39, "Kr–C": 36.09, "Molière": 48.36}, {"distance_Å": 1.4, "r²SCAN": 15.65, "LDA": 12.96, "PBE0": 15.45, "ωB97M-V": 15.15, "Hartree–Fock": 20.05, "MP2": 15.14, "CCSD(T)": 15.55, "ZBL": 26.57, "Kr–C": 25.06, "Molière": 33.04}, {"distance_Å": 1.5, "r²SCAN": 8.216, "LDA": 5.678, "PBE0": 8.051, "ωB97M-V": 7.71, "Hartree–Fock": 12.5, "MP2": 7.557, "CCSD(T)": 8.006, "ZBL": 19.14, "Kr–C": 17.53, "Molière": 22.69}, {"distance_Å": 1.6, "r²SCAN": 3.422, "LDA": 1.013, "PBE0": 3.291, "ωB97M-V": 2.922, "Hartree–Fock": 7.422, "MP2": 2.743, "CCSD(T)": 3.131, "ZBL": 13.97, "Kr–C": 12.33, "Molière": 15.66}, {"distance_Å": 1.8, "r²SCAN": -1.805, "LDA": -3.567, "PBE0": -1.7, "ωB97M-V": -1.834, "Hartree–Fock": 1.817, "MP2": -1.995, "CCSD(T)": -1.729, "ZBL": 7.689, "Kr–C": 6.186, "Molière": 7.537}, {"distance_Å": 2.0, "r²SCAN": -3.596, "LDA": -5.017, "PBE0": -3.435, "ωB97M-V": -3.465, "Hartree–Fock": -0.374, "MP2": -3.29, "CCSD(T)": -3.381, "ZBL": 4.401, "Kr–C": 3.148, "Molière": 3.673}], "closest_approach": {"about": "The turning point of a head-on collision with that energy in the centre-of-mass frame, by interpolating each method's energies.", "values": [{"energy_eV": 1, "distance_Å": {"r²SCAN": 1.67, "LDA": 1.6, "PBE0": 1.669, "ωB97M-V": 1.659, "Hartree–Fock": 1.849, "MP2": 1.652, "CCSD(T)": 1.665, "ZBL": 2.589, "Kr–C": 2.347, "Molière": 2.369}, "formulas'_errors_in_%_of_r²SCAN's_distance": {"ZBL": 55.0, "Kr–C": 40.5, "Molière": 41.8}, "of_the_methods_but_Hartree–Fock": {"spread_in_%_of_r²SCAN's_distance": 4.2, "against_ZBL": "all stop the atoms closer together"}}, {"energy_eV": 3, "distance_Å": {"r²SCAN": 1.611, "LDA": 1.551, "PBE0": 1.608, "ωB97M-V": 1.598, "Hartree–Fock": 1.742, "MP2": 1.593, "CCSD(T)": 1.604, "ZBL": 2.145, "Kr–C": 2.014, "Molière": 2.057}, "formulas'_errors_in_%_of_r²SCAN's_distance": {"ZBL": 33.1, "Kr–C": 25.0, "Molière": 27.7}, "of_the_methods_but_Hartree–Fock": {"spread_in_%_of_r²SCAN's_distance": 3.7, "against_ZBL": "all stop the atoms closer together"}}, {"energy_eV": 10, "distance_Å": {"r²SCAN": 1.472, "LDA": 1.436, "PBE0": 1.469, "ωB97M-V": 1.464, "Hartree–Fock": 1.545, "MP2": 1.463, "CCSD(T)": 1.469, "ZBL": 1.71, "Kr–C": 1.66, "Molière": 1.722}, "formulas'_errors_in_%_of_r²SCAN's_distance": {"ZBL": 16.2, "Kr–C": 12.8, "Molière": 17.0}, "of_the_methods_but_Hartree–Fock": {"spread_in_%_of_r²SCAN's_distance": 2.5, "against_ZBL": "all stop the atoms closer together"}}, {"energy_eV": 30, "distance_Å": {"r²SCAN": 1.279, "LDA": 1.26, "PBE0": 1.278, "ωB97M-V": 1.277, "Hartree–Fock": 1.31, "MP2": 1.275, "CCSD(T)": 1.28, "ZBL": 1.364, "Kr–C": 1.35, "Molière": 1.426}, "formulas'_errors_in_%_of_r²SCAN's_distance": {"ZBL": 6.6, "Kr–C": 5.6, "Molière": 11.4}, "of_the_methods_but_Hartree–Fock": {"spread_in_%_of_r²SCAN's_distance": 1.5, "against_ZBL": "all stop the atoms closer together"}}, {"energy_eV": 100, "distance_Å": {"r²SCAN": 1.021, "LDA": 1.012, "PBE0": 1.02, "ωB97M-V": 1.02, "Hartree–Fock": 1.035, "MP2": 1.018, "CCSD(T)": 1.022, "ZBL": 1.034, "Kr–C": 1.034, "Molière": 1.114}, "formulas'_errors_in_%_of_r²SCAN's_distance": {"ZBL": 1.3, "Kr–C": 1.3, "Molière": 9.1}, "of_the_methods_but_Hartree–Fock": {"spread_in_%_of_r²SCAN's_distance": 1.0, "against_ZBL": "all stop the atoms closer together"}}, {"energy_eV": 300, "distance_Å": {"r²SCAN": 0.784, "LDA": 0.781, "PBE0": 0.784, "ωB97M-V": 0.784, "Hartree–Fock": 0.789, "MP2": 0.785, "CCSD(T)": 0.786, "ZBL": 0.774, "Kr–C": 0.776, "Molière": 0.845}, "formulas'_errors_in_%_of_r²SCAN's_distance": {"ZBL": -1.3, "Kr–C": -1.0, "Molière": 7.8}, "of_the_methods_but_Hartree–Fock": {"spread_in_%_of_r²SCAN's_distance": 0.6, "against_ZBL": "all stop the atoms farther apart"}}, {"energy_eV": 1000, "distance_Å": {"r²SCAN": 0.538, "LDA": 0.537, "PBE0": 0.538, "ωB97M-V": 0.538, "Hartree–Fock": 0.539, "MP2": 0.538, "CCSD(T)": 0.538, "ZBL": 0.535, "Kr–C": 0.538, "Molière": 0.579}, "formulas'_errors_in_%_of_r²SCAN's_distance": {"ZBL": -0.5, "Kr–C": 0.1, "Molière": 7.6}, "of_the_methods_but_Hartree–Fock": {"spread_in_%_of_r²SCAN's_distance": 0.3, "against_ZBL": "all stop the atoms farther apart"}}, {"energy_eV": 3000, "distance_Å": {"r²SCAN": 0.3668, "LDA": 0.3661, "PBE0": 0.3667, "ωB97M-V": 0.3668, "Hartree–Fock": 0.3673, "MP2": 0.3671, "CCSD(T)": 0.3671, "ZBL": 0.3618, "Kr–C": 0.3635, "Molière": 0.3751}, "formulas'_errors_in_%_of_r²SCAN's_distance": {"ZBL": -1.4, "Kr–C": -0.9, "Molière": 2.3}, "of_the_methods_but_Hartree–Fock": {"spread_in_%_of_r²SCAN's_distance": 0.3, "against_ZBL": "all stop the atoms farther apart"}}]}, "momentum_transfer_cross_section": {"about": "The classical scattering integral of 1 − cos θ over the impact area, at that energy in the centre-of-mass frame, by our own quadrature. A calculated curve counts only where it's positive, so the pair's attraction is left out. The nuclear stopping is the energy that the moving atom loses to one at rest, integrated over the impact area, and so is that area times half its loss in a head-on collision. It's for the elements' mean masses, and leaves out electronic stopping.", "values": [{"energy_eV": 100, "area_Å²": {"r²SCAN": 3.83, "LDA": 3.76, "PBE0": 3.82, "ωB97M-V": 3.82, "Hartree–Fock": 3.95, "MP2": 3.81, "CCSD(T)": 3.84, "ZBL": 3.99, "Kr–C": 3.98, "Molière": 4.55}, "formulas'_errors_in_%_of_r²SCAN's_area": {"ZBL": 4.1, "Kr–C": 3.8, "Molière": 18.8}, "nuclear_stopping": {"S on Mo": {"energy_in_the_laboratory_eV": 133, "eV_Å²": {"r²SCAN": 192.0, "ZBL": 200.0}}, "Mo on S": {"energy_in_the_laboratory_eV": 399, "eV_Å²": {"r²SCAN": 574.0, "ZBL": 598.0}}}}, {"energy_eV": 300, "area_Å²": {"r²SCAN": 2.36, "LDA": 2.33, "PBE0": 2.36, "ωB97M-V": 2.36, "Hartree–Fock": 2.39, "MP2": 2.36, "CCSD(T)": 2.37, "ZBL": 2.31, "Kr–C": 2.32, "Molière": 2.74}, "formulas'_errors_in_%_of_r²SCAN's_area": {"ZBL": -2.2, "Kr–C": -1.7, "Molière": 16.0}, "nuclear_stopping": {"S on Mo": {"energy_in_the_laboratory_eV": 400, "eV_Å²": {"r²SCAN": 354.0, "ZBL": 347.0}}, "Mo on S": {"energy_in_the_laboratory_eV": 1198, "eV_Å²": {"r²SCAN": 1060.0, "ZBL": 1040.0}}}}, {"energy_eV": 1000, "area_Å²": {"r²SCAN": 1.18, "LDA": 1.17, "PBE0": 1.18, "ωB97M-V": 1.18, "Hartree–Fock": 1.19, "MP2": 1.18, "CCSD(T)": 1.18, "ZBL": 1.15, "Kr–C": 1.16, "Molière": 1.37}, "formulas'_errors_in_%_of_r²SCAN's_area": {"ZBL": -2.4, "Kr–C": -1.4, "Molière": 16.2}, "nuclear_stopping": {"S on Mo": {"energy_in_the_laboratory_eV": 1334, "eV_Å²": {"r²SCAN": 592.0, "ZBL": 578.0}}, "Mo on S": {"energy_in_the_laboratory_eV": 3993, "eV_Å²": {"r²SCAN": 1770.0, "ZBL": 1730.0}}}}, {"energy_eV": 3000, "area_Å²": {"r²SCAN": 0.568, "LDA": 0.566, "PBE0": 0.568, "ωB97M-V": 0.568, "Hartree–Fock": 0.569, "MP2": 0.569, "CCSD(T)": 0.569, "ZBL": 0.554, "Kr–C": 0.56, "Molière": 0.625}, "formulas'_errors_in_%_of_r²SCAN's_area": {"ZBL": -2.5, "Kr–C": -1.3, "Molière": 10.0}, "nuclear_stopping": {"S on Mo": {"energy_in_the_laboratory_eV": 4002, "eV_Å²": {"r²SCAN": 854.0, "ZBL": 832.0}}, "Mo on S": {"energy_in_the_laboratory_eV": 11978, "eV_Å²": {"r²SCAN": 2560.0, "ZBL": 2490.0}}}}]}, "electronic_states": {"about": "In r²SCAN. The screening is the energy as a share of the bare nuclei's repulsion. The spin is the excess of electrons with one spin over those with the other, or 2S. Where S² is well over S(S + 1), the determinant mixes several spin states, and its spin needn't be the true ground state's. Other methods' spins are given where their lowest configuration's differs. A dipole is positive if the second atom's end is. The next configuration's energy is over the lowest's, and is given only where one that was run lies within 1 eV. It has to differ in its numbers of σ, π, δ or φ electrons, or of doubly filled orbitals.", "values": [{"distance_Å": 0.2, "screening": 0.249, "electrons": "24 σ, 26 π, 8 δ", "spin": 2, "S²": 2.07, "highest_filled_level_eV": -5.31, "dipole_D": 0.83, "starts_tried": 12}, {"distance_Å": 0.25, "screening": 0.19, "electrons": "24 σ, 26 π, 8 δ", "spin": 2, "S²": 2.07, "highest_filled_level_eV": -5.27, "dipole_D": -0.5, "starts_tried": 13}, {"distance_Å": 0.3, "screening": 0.15, "electrons": "24 σ, 26 π, 8 δ", "spin": 2, "S²": 2.05, "highest_filled_level_eV": -5.07, "dipole_D": -1.53, "starts_tried": 14}, {"distance_Å": 0.35, "screening": 0.122, "electrons": "24 σ, 26 π, 8 δ", "spin": 4, "S²": 6.0, "highest_filled_level_eV": -4.61, "dipole_D": -0.96, "next_configuration_eV": 0.4, "starts_tried": 18}, {"distance_Å": 0.4, "screening": 0.0991, "electrons": "26 σ, 24 π, 8 δ", "spin": 0, "S²": 0.0, "highest_filled_level_eV": -3.87, "dipole_D": -2.93, "spin_in_other_methods": {"Hartree–Fock": 2}, "next_configuration_eV": 0.23, "starts_tried": 11}, {"distance_Å": 0.45, "screening": 0.0794, "electrons": "26 σ, 24 π, 8 δ", "spin": 0, "S²": 0.0, "highest_filled_level_eV": -3.84, "dipole_D": -2.91, "spin_in_other_methods": {"Hartree–Fock": 2}, "next_configuration_eV": 0.35, "starts_tried": 12}, {"distance_Å": 0.5, "screening": 0.0644, "electrons": "26 σ, 24 π, 8 δ", "spin": 0, "S²": 0.0, "highest_filled_level_eV": -3.93, "dipole_D": -2.69, "spin_in_other_methods": {"Hartree–Fock": 2}, "next_configuration_eV": 0.18, "starts_tried": 11}, {"distance_Å": 0.6, "screening": 0.0444, "electrons": "25 σ, 25 π, 8 δ", "spin": 2, "S²": 2.0, "highest_filled_level_eV": -4.27, "dipole_D": -0.48, "next_configuration_eV": 0.17, "starts_tried": 11}, {"distance_Å": 0.7, "screening": 0.0319, "electrons": "24 σ, 26 π, 8 δ", "spin": 2, "S²": 2.01, "highest_filled_level_eV": -4.17, "dipole_D": 2.71, "next_configuration_eV": 0.97, "starts_tried": 11}, {"distance_Å": 0.8, "screening": 0.0231, "electrons": "24 σ, 26 π, 8 δ", "spin": 2, "S²": 2.01, "highest_filled_level_eV": -4.14, "dipole_D": 2.75, "next_configuration_eV": 0.78, "starts_tried": 11}, {"distance_Å": 0.9, "screening": 0.0164, "electrons": "25 σ, 25 π, 8 δ", "spin": 2, "S²": 2.01, "highest_filled_level_eV": -3.99, "dipole_D": 1.39, "spin_in_other_methods": {"LDA": 0, "MP2": 0}, "next_configuration_eV": 0.45, "starts_tried": 19}, {"distance_Å": 1.0, "screening": 0.0114, "electrons": "26 σ, 24 π, 8 δ", "spin": 0, "S²": 0.0, "highest_filled_level_eV": -3.93, "dipole_D": 1.12, "spin_in_other_methods": {"Hartree–Fock": 4}, "next_configuration_eV": 0.72, "starts_tried": 18}, {"distance_Å": 1.1, "screening": 0.00787, "electrons": "26 σ, 24 π, 8 δ", "spin": 0, "S²": 0.0, "highest_filled_level_eV": -3.26, "dipole_D": 0.57, "spin_in_other_methods": {"Hartree–Fock": 2}, "next_configuration_eV": 0.53, "starts_tried": 18}, {"distance_Å": 1.2, "screening": 0.00543, "electrons": "27 σ, 24 π, 7 δ", "spin": 2, "S²": 2.01, "highest_filled_level_eV": -3.76, "dipole_D": -1.11, "spin_in_other_methods": {"Hartree–Fock": 4}, "next_configuration_eV": 0.58, "starts_tried": 38}, {"distance_Å": 1.3, "screening": 0.00363, "electrons": "27 σ, 24 π, 7 δ", "spin": 2, "S²": 2.01, "highest_filled_level_eV": -3.19, "dipole_D": -0.2, "spin_in_other_methods": {"Hartree–Fock": 4}, "next_configuration_eV": 0.1, "starts_tried": 42}, {"distance_Å": 1.4, "screening": 0.00226, "electrons": "28 σ, 24 π, 6 δ", "spin": 0, "S²": 1.0, "highest_filled_level_eV": -4.27, "dipole_D": -0.06, "spin_in_other_methods": {"LDA": 2, "PBE0": 2, "ωB97M-V": 2, "Hartree–Fock": 4, "CCSD(T)": 2}, "next_configuration_eV": 0.3, "starts_tried": 39}, {"distance_Å": 1.5, "screening": 0.00127, "electrons": "28 σ, 24 π, 6 δ", "spin": 0, "S²": 1.0, "highest_filled_level_eV": -4.35, "dipole_D": 0.41, "spin_in_other_methods": {"LDA": 2, "PBE0": 2, "ωB97M-V": 2, "Hartree–Fock": 4, "MP2": 2, "CCSD(T)": 2}, "next_configuration_eV": 0.23, "starts_tried": 38}, {"distance_Å": 1.6, "screening": 0.000566, "electrons": "28 σ, 24 π, 6 δ", "spin": 0, "S²": 1.01, "highest_filled_level_eV": -4.4, "dipole_D": 0.78, "spin_in_other_methods": {"LDA": 2, "PBE0": 2, "ωB97M-V": 2, "Hartree–Fock": 4, "MP2": 2, "CCSD(T)": 2}, "next_configuration_eV": 0.05, "starts_tried": 45}, {"distance_Å": 1.8, "screening": -0.000336, "electrons": "27 σ, 25 π, 6 δ", "spin": 4, "S²": 6.03, "highest_filled_level_eV": -3.87, "dipole_D": 2.28, "spin_in_other_methods": {"LDA": 2, "ωB97M-V": 2, "CCSD(T)": 2}, "next_configuration_eV": 0.48, "starts_tried": 28}, {"distance_Å": 2.0, "screening": -0.000743, "electrons": "27 σ, 25 π, 6 δ", "spin": 4, "S²": 6.08, "highest_filled_level_eV": -4.29, "dipole_D": 3.33, "next_configuration_eV": 0.91, "starts_tried": 28}]}, "convergence_with_the_basis": [{"distance_Å": 0.35, "r²SCAN_eV": {"double_zeta": 3390.2, "triple_zeta": 3366.9, "quadruple_zeta": 3363.9}, "triple_over_quadruple_in_%": 0.1}, {"distance_Å": 0.8, "r²SCAN_eV": {"double_zeta": 281.8, "triple_zeta": 279.3, "quadruple_zeta": 278.6}, "triple_over_quadruple_in_%": 0.3}, {"distance_Å": 1.3, "r²SCAN_eV": {"double_zeta": 27.63, "triple_zeta": 27.03, "quadruple_zeta": 26.9}, "triple_over_quadruple_in_%": 0.5}, {"distance_Å": 1.6, "r²SCAN_eV": {"double_zeta": 3.656, "triple_zeta": 3.422, "quadruple_zeta": 3.375}, "triple_over_quadruple_in_%": 1.4}], "against_VASP": {"about": "How close VASP's PAW files can come. These are other runs than those above: r²SCAN without spin and with Fermi smearing of 0.3 eV, for the pair and its atoms, so that both codes treat spin and occupations alike. The values are free energies. VASP had its PBE-made files, a cubic box of 11 Å and the stated cutoff. Its error is against PySCF with all electrons, and includes those of its frozen cores, its overlapping spheres, its cutoff and its box, and that of PySCF's basis. The box's reached 3.5% in tests with Cs, at 3 eV. VASP's error is given as a percentage only where the all-electron repulsion is over 3 eV. A null is a run that didn't converge or finish, as VASP's may not where its spheres overlap far.", "values": [{"distance_Å": 0.9, "all_electrons_eV": 172.1, "VASP_eV": {"S and Mo at 400 eV": 84.74, "S and Mo_pv at 400 eV": 119.7, "S_h and Mo_sv_GW at 900 eV": 154.3}, "error_in_%": {"S and Mo at 400 eV": -50.8, "S and Mo_pv at 400 eV": -30.5, "S_h and Mo_sv_GW at 900 eV": -10.3}}, {"distance_Å": 1.0, "all_electrons_eV": 105.8, "VASP_eV": {"S and Mo at 400 eV": 60.5, "S and Mo_pv at 400 eV": 79.55, "S_h and Mo_sv_GW at 900 eV": 98.39}, "error_in_%": {"S and Mo at 400 eV": -42.8, "S and Mo_pv at 400 eV": -24.8, "S_h and Mo_sv_GW at 900 eV": -7.0}}, {"distance_Å": 1.1, "all_electrons_eV": 64.81, "VASP_eV": {"S and Mo at 400 eV": 43.35, "S and Mo_pv at 400 eV": 52.91, "S_h and Mo_sv_GW at 900 eV": 61.84}, "error_in_%": {"S and Mo at 400 eV": -33.1, "S and Mo_pv at 400 eV": -18.4, "S_h and Mo_sv_GW at 900 eV": -4.6}}, {"distance_Å": 1.2, "all_electrons_eV": 39.46, "VASP_eV": {"S and Mo at 400 eV": 30.92, "S and Mo_pv at 400 eV": 34.92, "S_h and Mo_sv_GW at 900 eV": 38.27}, "error_in_%": {"S and Mo at 400 eV": -21.6, "S and Mo_pv at 400 eV": -11.5, "S_h and Mo_sv_GW at 900 eV": -3.0}}, {"distance_Å": 1.3, "all_electrons_eV": 22.74, "VASP_eV": {"S and Mo at 400 eV": 20.91, "S and Mo_pv at 400 eV": 22.02, "S_h and Mo_sv_GW at 900 eV": 22.3}, "error_in_%": {"S and Mo at 400 eV": -8.0, "S and Mo_pv at 400 eV": -3.2, "S_h and Mo_sv_GW at 900 eV": -1.9}}, {"distance_Å": 1.4, "all_electrons_eV": 11.59, "VASP_eV": {"S and Mo at 400 eV": 12.23, "S and Mo_pv at 400 eV": 11.96, "S_h and Mo_sv_GW at 900 eV": 11.39}, "error_in_%": {"S and Mo at 400 eV": 5.5, "S and Mo_pv at 400 eV": 3.1, "S_h and Mo_sv_GW at 900 eV": -1.7}}, {"distance_Å": 1.5, "all_electrons_eV": 4.267, "VASP_eV": {"S and Mo at 400 eV": 5.278, "S and Mo_pv at 400 eV": 4.566, "S_h and Mo_sv_GW at 900 eV": 4.145}, "error_in_%": {"S and Mo at 400 eV": 23.7, "S and Mo_pv at 400 eV": 7.0, "S_h and Mo_sv_GW at 900 eV": -2.9}}, {"distance_Å": 1.6, "all_electrons_eV": -0.484, "VASP_eV": {"S and Mo at 400 eV": 0.28, "S and Mo_pv at 400 eV": -0.388, "S_h and Mo_sv_GW at 900 eV": -0.566}}, {"distance_Å": 1.8, "all_electrons_eV": -5.269, "VASP_eV": {"S and Mo at 400 eV": -4.999, "S and Mo_pv at 400 eV": -5.313, "S_h and Mo_sv_GW at 900 eV": -5.304}}, {"distance_Å": 2.0, "all_electrons_eV": -6.63, "VASP_eV": {"S and Mo at 400 eV": -6.543, "S and Mo_pv at 400 eV": -6.663, "S_h and Mo_sv_GW at 900 eV": -6.646}}, {"distance_Å": 2.2, "all_electrons_eV": -6.454, "VASP_eV": {"S and Mo at 400 eV": -6.414, "S and Mo_pv at 400 eV": -6.472, "S_h and Mo_sv_GW at 900 eV": -6.46}}]}, "notes_on_the_results": {"doubts": ["At 1.8 Å a coupled-cluster amplitude is over 0.25, so one determinant describes the pair poorly, and MP2 and CCSD(T) are less sure there."]}, "run_times": ["a free atom's levels in PySCF, in r²SCAN and then Hartree–Fock, to choose its frozen core, 2 runs (1 atoms): 3 to 10 s each on 16 vCPUs (AMD EPYC).", "all-electron runs of a free atom in PySCF: a search of its configurations in r²SCAN, and then LDA, PBE0, ωB97M-V, Hartree–Fock, MP2 and CCSD(T), 2 runs (1 atoms): 8 to 209 s each on 16 vCPUs (AMD EPYC, Intel Xeon).", "all-electron runs of the pair at each distance in PySCF: a search of its configurations in r²SCAN, and then LDA, PBE0, ωB97M-V, Hartree–Fock, MP2 and CCSD(T) (2 atoms): 2,670 s on 32 vCPUs (AMD EPYC).", "a search of the pair's configurations, in all-electron Hartree–Fock in PySCF (2 atoms): 620 s on 16 vCPUs (Intel Xeon).", "all-electron runs of a free atom in PySCF, from each high-spin filling of its s and d orbitals: r²SCAN, LDA, PBE0, ωB97M-V, Hartree–Fock, MP2 and CCSD(T) (1 atoms): 227 s on 16 vCPUs (AMD EPYC).", "all-electron r²SCAN single points without spin in PySCF, of the pair and its atoms (2 atoms): 76 s on 16 vCPUs (AMD EPYC)."]}